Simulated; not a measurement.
{"material": "amorphous Ge₄₅Sb₁₇Se₂₈Te₁₀", "nominal_atomic_percent": {"Ge": 45.0, "Sb": 17.0, "Se": 28.0, "Te": 10.0}, "how_its_cells_were_made": "A learned potential (a NEP) cooled 6 melts of about 100 atoms (starting temperature 1200 K) at 0.7 K/ps, under 0.3 GPa, and another, PET-MAD, annealed them. VASP, in r²SCAN+rVV10 without spin, then relaxed each glass's atoms and volume at 0 K. The melts were cooled under a load, which was chosen to bring six trial glasses near their measured densities. So fast a quench leaves more disorder than a real glass has, and the composition may really crystallise or unmix.", "cell": "Number 5 of 6. One cell's values scatter about the glass's.", "atoms_in_the_cell": {"Ge": 44, "Sb": 16, "Se": 27, "Te": 10}, "structure": {"method": "A learned potential's quench, last relaxed in r²SCAN+rVV10 by our DFT code.", "cubic_cell_side_angstrom": 13.873, "positions_angstrom": {"Ge": [[12.95, 1.11, 10.61], [0.86, 0.3, 12.34], [8.91, 9.69, 8.26], [8.6, 1.59, 13.11], [1.36, 11.86, 13.2], [8.33, 0.19, 9.07], [12.1, 11.39, 12.86], [1.49, 11.0, 6.41], [5.6, 6.28, 7.3], [7.97, 7.18, 10.98], [3.76, 5.56, 2.93], [1.36, 4.77, 6.48], [6.92, 5.19, 12.28], [6.9, 1.89, 10.22], [7.43, 10.2, 4.21], [1.43, 8.11, 11.91], [3.78, 11.05, 13.25], [0.98, 2.29, 6.51], [5.82, 8.1, 1.64], [11.21, 9.0, 12.71], [12.16, 9.28, 5.33], [7.35, 3.31, 5.05], [7.63, 11.09, 12.23], [0.47, 3.85, 13.5], [9.07, 12.39, 10.71], [4.56, 10.23, 1.62], [0.79, 2.24, 9.02], [11.33, 5.7, 13.61], [2.54, 6.18, 10.2], [11.39, 2.71, 4.63], [5.88, 0.73, 1.37], [8.39, 11.19, 6.33], [2.45, 11.2, 10.1], [10.89, 6.26, 5.04], [0.93, 7.25, 5.88], [8.15, 8.19, 0.93], [5.28, 3.66, 3.62], [3.38, 2.09, 3.55], [11.58, 12.64, 7.83], [8.77, 3.54, 1.7], [5.44, 12.14, 11.73], [8.74, 8.88, 12.55], [3.05, 1.44, 11.93], [1.64, 9.49, 8.39]], "Sb": [[11.53, 1.8, 0.44], [5.12, 2.77, 8.17], [9.64, 9.22, 2.94], [10.2, 11.45, 1.17], [2.18, 9.43, 2.47], [4.34, 6.25, 0.39], [8.96, 1.2, 5.45], [5.53, 12.0, 3.42], [6.35, 7.71, 4.25], [5.7, 0.82, 12.45], [10.92, 10.81, 9.68], [3.46, 7.75, 4.48], [10.12, 6.19, 9.68], [6.94, 13.41, 6.87], [11.22, 13.71, 2.66], [1.62, 7.25, 0.66]], "Se": [[13.13, 7.14, 4.08], [10.61, 11.98, 5.68], [0.84, 4.77, 8.96], [3.12, 7.64, 8.23], [3.4, 0.61, 1.7], [8.57, 3.37, 11.25], [11.81, 4.4, 6.33], [7.35, 4.3, 7.24], [10.27, 0.11, 12.04], [12.57, 3.28, 11.72], [3.88, 4.61, 6.28], [0.32, 10.39, 11.56], [13.25, 1.22, 5.12], [0.33, 1.43, 0.57], [7.79, 12.1, 0.57], [11.93, 7.82, 0.82], [8.75, 5.82, 0.34], [3.66, 9.26, 11.59], [8.72, 4.83, 3.83], [2.72, 3.72, 12.46], [13.86, 10.92, 4.63], [13.62, 11.45, 1.04], [12.0, 7.4, 11.03], [3.01, 1.32, 9.47], [9.74, 7.55, 7.46], [6.15, 3.26, 1.37], [8.68, 0.6, 2.91]], "Te": [[3.08, 0.87, 5.82], [0.37, 12.83, 8.12], [1.63, 4.01, 3.06], [5.11, 5.09, 9.82], [11.89, 4.12, 2.02], [6.72, 8.96, 9.46], [13.12, 8.48, 7.85], [10.65, 1.23, 8.37], [4.07, 10.95, 5.7], [5.03, 12.04, 9.16]]}}, "density": {"method": "The volume that VASP's r²SCAN+rVV10 gave after the learned potential's quench.", "known_error": "It was about 4% under the measured density in 32 chalcogenide glasses and films.", "g_per_cm3": 5.32}, "thermal_conductivity": {"method": "Calculated by the harmonic theory of Allen and Feldman, in r²SCAN+rVV10 without spin, by our plane-wave PAW DFT code. That relaxed the cell's atoms again at its volume, to 0.003 eV/Å, and found its force constants by perturbation theory, at 300 eV and Γ. They were interpolated to 4×4×4 wavevectors. The long-ranged forces of the Born charges are left out in this cell, where the filled and empty levels at that k-point, which may be a defect's, lie within 0.5 eV, and the levels there are smeared by 0.05 eV. A mode's diffusivity sums its couplings to the others by the heat flux, and we gave that sum's delta function a Gaussian's standard deviation of 0.4 meV, which is four spacings of the lower half of the modes. The modes have Bose–Einstein statistics, and the structure is frozen at every temperature. Anharmonicity, the long free paths of sound waves, any electrons' heat and a film's interfaces are left out.", "known_error": "It usually reads low, and it failed its check on changes. For about 35 chalcogenide glasses and films at room temperature, it gave a median of about 0.75 of the measured value, and 0.6 to 1.15 for eight in ten. Most bulk selenides read about 0.7, as did Ge₂Sb₂Te₅, the best-measured film, while one laboratory's films and two Te-rich glasses mostly read high. It followed the changes among bulk Ge–Ga–Se glasses, but among like tellurides it did worse than assuming none. Other temperatures are unchecked, and many such glasses soften or crystallise below 600 K.", "at_300_k_w_per_m_k": 0.182, "along_x_y_and_z_at_300_k_w_per_m_k": [0.185, 0.174, 0.186], "by_temperature_w_per_m_k": {"100 K": 0.164, "150 K": 0.175, "200 K": 0.179, "250 K": 0.181, "300 K": 0.182, "400 K": 0.183, "500 K": 0.183, "600 K": 0.184}}, "run_times": ["r²SCAN+rVV10 relaxation, perturbation theory and Allen–Feldman sums in our DFT code (97 atoms): 929 s on 16 vCPUs (AMD EPYC)."]}